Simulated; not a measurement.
{"formula": "Sr3BCNCl2", "space_group": "Pnma", "property": "surface energy and band edges", "of": {"face": "(2 0 1)", "termination": "SrCl (out of Sr2CCl), with N at 0.95 Å, SrB at 1.48 Å, SrC (out of Sr2CCl) at 1.86 Å and CCl at 2.14 Å beneath it as cut"}, "method": {"name": "r²SCAN on a slab, with HSE06 for the band edges that are marked so", "program": "dft", "known_error": "In our tests on ten faces, ionisation energies were on average 0.4 eV off in HSE06 and 0.8 in r²SCAN, and up to 1.1 and 1.7 too low (MgO), and seven faces' affinities 0.3 and 0.4 eV off on average, and up to 0.9 and 1.2; the surface energy is untested."}, "notes": ["The band edges are the crystal's own, and leave out the face's states in the gap.", "The cut isn't flat, but goes round some atoms.", "The cut breaks 14.3 Sr–Cl (2.98 to 3.16 Å), 1.8 Sr–C (2.69 Å) and 1.8 Sr–N (2.54 Å) bonds per nm², for the two new faces together.", "The slab is bare and stoichiometric. A learned potential (PET-OMat) chose its cut and starting positions, from which r²SCAN relaxed it, with its middle held. A reconstruction may have been missed.", "The remaining notes are on the crystal's structure and ground state.", "The gap in r²SCAN is typically 20 to 30% too narrow, by our tests."], "values": {"surface_energy_J_per_m2": 0.63, "ionisation_energy_eV": 2.95, "electron_affinity_eV": 0.76, "ionisation_energy_hse06_eV": 3.31, "electron_affinity_hse06_eV": 0.57, "gap_at_face_eV": 0.97, "filled_surface_states_above_valence_top_eV": 0.17, "empty_surface_states_below_conduction_bottom_eV": 1.06, "tensile_surface_stress_averaged_over_directions_N_per_m": 0.1, "outer_atoms_move_out_from_slab_middle_A": {"Cl": 0.0, "Sr": -0.23}}, "structure": {"cell": {"a": 14.617, "b": 4.073, "c": 11.674}, "sites": [["Sr", "4c", 0.1111, 0.25, 0.1325], ["Sr", "4c", 0.3241, 0.25, 0.3016], ["Sr", "4c", 0.3573, 0.25, 0.9381], ["B", "4c", 0.2557, 0.25, 0.6089], ["C", "4c", 0.2849, 0.25, 0.7265], ["N", "4c", 0.2426, 0.25, 0.4935], ["Cl", "4c", -0.0028, 0.25, 0.3603], ["Cl", "4c", 0.0435, 0.25, 0.8915]], "relaxed_in": "r²SCAN", "starting_structure": "a calculated one from the Materials Project", "slab": {"atoms": 96, "thickness_A": 18.6, "surface_cell": {"a": 4.07, "b": 27.55, "gamma": 90.0}}}, "ground_state": {"method": "r²SCAN", "program": "dft", "energy_above_hull_meV_per_atom": 0, "magnetic_order": "none"}, "run_times": {"this_property": ["The learned potential PET-OMat, first guess at the structure, which DFT may not use (32 atoms): 13 s on 4 vCPUs (AMD EPYC).", "The learned potential PET-OMat, screening and relaxations of candidate slabs, 4 runs: from 4.5 min (at most 200 atoms, 2 faces) to 17 min (at most 128 atoms, 13 faces) on 16 vCPUs, summing to 34 min.", "r²SCAN relaxation in a fixed cell, 6 runs (cell with vacuum): from 21 s (32 atoms, 8 k-points, 6 steps) to 90 s (96 atoms, 6 k-points, 7 steps) on 16 vCPUs (AMD EPYC), summing to 5.1 min.", "r²SCAN single point, 9 runs: from 12 s (32 atoms, 10 k-points, cell with vacuum) to 81 s (64 atoms, 14 k-points, cell with vacuum) on 16 vCPUs, summing to 5.5 min.", "r²SCAN single point, 3 runs (32 atoms): from 24 s (6 k-points, cell with vacuum) to 27 s (30 k-points) on 4 vCPUs (AMD EPYC), summing to 78 s.", "r²SCAN single point with band energies, 3 runs (cell with vacuum): from 57 s (64 atoms, 10 k-points, bands at 21 k-points) to 2.7 min (96 atoms, 14 k-points, bands at 15 k-points) on 16 vCPUs (AMD EPYC), summing to 5.5 min.", "r²SCAN single point with band energies (32 atoms, 12 k-points, bands at 1 k-point): 22 s on 4 vCPUs (AMD EPYC).", "HSE06 single point with band energies (32 atoms, 12 k-points, bands at 2 k-points): 28 s on 32 vCPUs (AMD EPYC).", "HSE06 single point, 3 runs (cell with vacuum): from 53 s (32 atoms, 6 k-points) to 3.1 min (64 atoms, 4 k-points) on 16 vCPUs, summing to 5.2 min.", "Together these used 15 vCPU-hours.", "These runs were for 3 cuts of its faces together."]}}